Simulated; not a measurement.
{"formula": "Ca3GaAs3", "space_group": "Pnma", "property": "Seebeck coefficient against doping and temperature", "of": {"carriers": "electrons"}, "method": {"name": "Boltzmann equation at a constant relaxation time, on r²SCAN's bands with spin–orbit coupling", "program": "The DFT code and BoltzTraP2 26.3.1", "known_error": "In our tests on 18 doped crystals with gaps under 1 eV in r²SCAN, it missed 76 measured coefficients by 24 μV/K in the median, and nine in ten by under 100. Our checks add no k-points between the lines that a note describes, so a value can occasionally be off by several times what they show, above all where many bands cross near an edge, as in a supercell."}, "notes": ["Each mass is that of one parabolic band with as many electrons and the same conductivity or Seebeck coefficient. Those are of the electrons alone, and count the undoped crystal's own among them.", "While one sign of carrier conducts, the coefficient depends on how the relaxation time changes with energy, and not on its length. The second set of values has scattering in proportion to the density of states, which in doped crystals missed measurements by more, nearly always falling short, and sometimes had the wrong sign.", "The highest power factor is sought among the dopings of 10¹⁷ to 10²¹ per cm³ that give the coefficient the carriers' own sign, and leave the Fermi level within 0.5 eV of the gap.", "Doping only moves the Fermi level in the static crystal's bands, which is crude at 10²¹ per cm³. Phonon drag and polarons are left out, and whether the crystal can be so doped or so heated isn't calculated."], "caution": "Some of these results are doubtful; see the notes after them.", "values": {"net_doping_per_cm3": [1e+18, 1e+19, 1e+20, 1e+21], "seebeck_coefficient_microvolt_per_K": {"300 K": [-474, -279, -103, -18], "600 K": [-551, -356, -166, -35], "900 K": [-376, -394, -206, -52]}, "seebeck_coefficient_with_scattering_by_density_of_states_microvolt_per_K": {"300 K": [-424, -235, -84, 0], "600 K": [-512, -320, -136, -12], "900 K": [-294, -357, -174, -22]}, "seebeck_coefficient_by_axis_microvolt_per_K": {"a": {"300 K": [-470, -275, -95, -3], "600 K": [-533, -338, -141, -1], "900 K": [-306, -360, -169, -8]}, "b": {"300 K": [-477, -282, -106, -19], "600 K": [-557, -361, -171, -37], "900 K": [-434, -402, -213, -54]}, "c": {"300 K": [-441, -244, -64, -33], "600 K": [-494, -316, -132, -47], "900 K": [207, -320, -184, null]}}, "conductivity_over_relaxation_time_1e18_per_ohm_m_s": {"300 K": [0.088, 0.87, 8.4, 61], "600 K": [0.084, 0.83, 8.0, 60], "900 K": [0.15, 0.79, 7.6, 58]}, "conductivity_over_relaxation_time_by_axis_1e18_per_ohm_m_s": {"a": {"300 K": [0.048, 0.48, 4.5, 11], "600 K": [0.043, 0.42, 3.9, 11], "900 K": [0.072, 0.36, 3.2, 11]}, "b": {"300 K": [0.2, 2.0, 20, 170], "600 K": [0.2, 2.0, 20, 170], "900 K": [0.35, 2.0, 19, 160]}, "c": {"300 K": [0.011, 0.1, 0.7, 4.3], "600 K": [0.0076, 0.073, 0.58, 4.0], "900 K": [0.027, 0.062, 0.52, 3.9]}}, "undoped_seebeck_coefficient_microvolt_per_K": {"300 K": -226, "600 K": -232, "900 K": -220}, "undoped_seebeck_coefficient_with_scattering_by_density_of_states_microvolt_per_K": {"300 K": 418, "600 K": 8, "900 K": -125}, "undoped_seebeck_coefficient_by_axis_microvolt_per_K": {"a": {"300 K": -366, "600 K": -189, "900 K": -129}, "b": {"300 K": -371, "600 K": -352, "900 K": -318}, "c": {"300 K": 801, "600 K": 498, "900 K": 376}}, "undoped_conductivity_over_relaxation_time_1e18_per_ohm_m_s": {"300 K": 3.2e-06, "600 K": 0.0069, "900 K": 0.12}, "undoped_conductivity_over_relaxation_time_by_axis_1e18_per_ohm_m_s": {"a": {"300 K": 1.6e-06, "600 K": 0.0036, "900 K": 0.058}, "b": {"300 K": 6.8e-06, "600 K": 0.015, "900 K": 0.26}, "c": {"300 K": 1.2e-06, "600 K": 0.0022, "900 K": 0.034}}, "undoped_carriers_of_each_sign_per_cm3": {"300 K": 20000000000000.0, "600 K": 5.2e+16, "900 K": 1e+18}, "fermi_level_above_the_conduction_band_bottom_eV": {"300 K": [-0.07, -0.01, 0.09, 0.44], "600 K": [-0.2, -0.08, 0.06, 0.43], "900 K": [-0.32, -0.17, 0.03, 0.42]}, "conductivity_mass_in_electron_masses": {"300 K": [0.32, 0.32, 0.33, 0.46], "600 K": [0.34, 0.34, 0.35, 0.47], "900 K": [0.36, 0.36, 0.37, 0.49]}, "seebeck_mass_in_electron_masses": {"300 K": [0.86, 0.86, 0.81, 0.6], "600 K": [0.8, 0.79, 0.76, 0.59], "900 K": [0.75, 0.75, 0.73, 0.58]}, "highest_power_factor_over_relaxation_time_1e10_W_per_m_K2_s": {"300 K": 9.9, "600 K": 22, "900 K": 34}, "doping_at_that_power_factor_per_cm3": {"300 K": 5e+19, "600 K": 1e+20, "900 K": 2e+20}, "seebeck_coefficient_at_that_power_factor_microvolt_per_K": {"300 K": -149, "600 K": -160, "900 K": -161}, "gap_of_these_bands_eV": 0.68}, "structure": {"cell": {"a": 12.216, "b": 4.192, "c": 13.42}, "sites": [["Ca", "4c", 0.0647, 0.25, 0.1084], ["Ca", "4c", 0.2733, 0.25, 0.2847], ["Ca", "4c", 0.3526, 0.25, 0.9991], ["Ga", "4c", 0.0625, 0.25, 0.7025], ["As", "4c", 0.0421, 0.25, 0.3506], ["As", "4c", 0.1057, 0.25, 0.8864], ["As", "4c", 0.2483, 0.25, 0.6225]], "relaxed_in": "r²SCAN", "starting_structure": "a calculated one from the Materials Project"}, "ground_state": {"method": "r²SCAN", "program": "dft", "energy_above_hull_meV_per_atom": 0, "magnetic_order": "none"}, "notes_on_the_results": {"notes": ["The undoped crystal's own electrons and holes change the coefficient by 10 μV/K or more up to 10¹⁸ per cm³ at 900 K, and the second set's often at heavier doping and lower temperature too. Those values hang on the gap, and on giving electrons and holes the same relaxation time. r²SCAN usually makes a gap too narrow. HSE06 gives these bands a gap of 0.95 eV.", "The bands have a gap of 0.68 eV, against a gap of 0.74 eV without spin–orbit coupling.", "The sums count the calculated bands' states within 1.2 eV of the band edges, with BoltzTraP2's limit on the Fermi function's argument (fd._FD_XMAX) set to 60. For the second set, our script finds the mean squared velocity at each energy in bins of 0.005 meV, on up to eight randomly shifted k-meshes.", "BoltzTraP2 interpolated the bands from 214 k-points that symmetry leaves distinct, and misses further points near the edges by about 1 meV. The crystal's lattice planes lie up to 13.4 Å apart, so each k-point near a band edge was put on a line of 12 across the zone, at right angles to those planes. As a check, the sums were repeated with lines of half as many, and with a Fourier series that is smoother from one line to the next, each time with other random shifts. That changes the given tables of Seebeck coefficients and conductivities by 4% or less, with a coefficient's size taken as at least 86 μV/K and at most 500. Any that it changes by over 5%, or doesn't give, is null, as is an axis's coefficient wherever its conductivity is. So is any mass or power factor that rests on one, or itself changes by over 10%, or whose best doping isn't settled.", "The undoped values hang on the gap, and the coefficient above all on the assumption that electrons and holes have the same relaxation time. At 300 and 600 K the two sets disagree even in its sign, so the bands alone don't settle it. At 300 and 600 K they hold only for a perfect crystal, since a real one's defects can outnumber so few carriers.", "The values without an axis are for grains of all orientations side by side. It can conduct under 5% as well along c as it does at best, so the coefficient there is of little use, and a few carriers of the other sign can set it.", "The remaining notes are on the crystal's structure and ground state.", "At its size, the gap in r²SCAN is typically 20 to 40% too narrow, by our tests, and can be under half the real one."]}, "run_times": {"this_property": ["r²SCAN+SOC single point with band energies, 3 runs (28 atoms, 32 k-points): from 2.4 min (bands at 20 k-points) to 8.4 min (bands at 96 k-points) on 16 vCPUs (Intel Xeon), summing to 14 min.", "r²SCAN+SOC single point with band energies (28 atoms, 32 k-points, bands at 69 k-points): 9.9 min on 16 vCPUs (Intel Xeon).", "BoltzTraP2, band interpolation and Boltzmann transport, 3 runs (28 atoms, 20 bands): from 9 s (214 irreducible k-points) to 10 s (178 irreducible k-points) on 4 vCPUs (AMD EPYC), summing to 28 s.", "Together these used 6.4 vCPU-hours."]}}